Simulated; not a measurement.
{"formula": "Si2ON2", "space_group": "Cmc2_1", "property": "the elastic constants, and the bulk, shear and Young's moduli", "method": {"name": "small strains, starting from the crystal as relaxed in rVV10", "program": "VASP 6.6.1", "run_in": "rVV10", "as_run": ["VASP strained the relaxed crystal, in rVV10."], "in_general": "The cell is strained slightly along each independent direction, its atoms are relaxed, and the elastic constants are read from the stresses, in the ground state's own method and magnetic order. The moduli are Hill's means for a dense polycrystal at 0 K. They say how a perfect crystal gives at first, and nothing of when it yields or breaks. Our DFT code, VASP or ABINIT gives the forces and stresses, and our own scripts fit the constants to them. Outside our DFT code they also relax the atoms, and they correct VASP's stress for its cutoff."}, "notes": ["VASP strained the relaxed crystal, in rVV10."], "structure": {"cell": {"a": 8.951, "b": 5.529, "c": 4.897}, "sites": [["Si", "8b", 0.1762, 0.1524, 0], ["O", "4a", 0, 0.22, 0.0564], ["N", "8b", 0.2161, 0.1243, 0.6547]], "relaxed_in": "rVV10", "starting_structure": "a measured one from the Crystallography Open Database"}, "values": {"bulk_modulus_in_GPa": 119, "shear_modulus_in_GPa": 93, "Young's_modulus_in_GPa": 221}, "notes_on_the_results": {"notes": ["Elastic constants in GPa (atoms relaxed under strains of about 1%, x along a and y in the plane of a and b): C₁₁ = 282, C₁₂ = 64.9, C₁₃ = 43.3, C₂₂ = 220, C₂₃ = 23.3, C₃₃ = 319, C₄₄ = 134, C₅₅ = 57.6, C₆₆ = 70.9.", "A polycrystal, by Hill's mean: bulk modulus 119 GPa, shear modulus 93.0 GPa, Young's modulus 221 GPa, Poisson's ratio 0.19."]}, "run_times": {"this_calculation": ["The learned potential PET-OMat, finite-difference Hessian to precondition DFT's relaxation, 7 runs (10 atoms): 10 to 12 s each on 4 vCPUs (AMD EPYC), summing to 76 s.", "VASP, rVV10 relaxation in a fixed cell for the elastic constants, 7 runs (10 atoms, 160 k-points): from 50 s (2 steps) to 2.5 min (3 steps) on 16 vCPUs, summing to 14 min.", "Together these used 3.8 vCPU-hours."]}}